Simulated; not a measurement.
{"formula": "ZrTi3Zn4", "space_group": "P4/mmm", "property": "relaxed structure and formation energy", "method": {"name": "r²SCAN", "program": "dft", "known_error": "On alloys and other crystals with few anions or none in our tests, it missed measured formation enthalpies by 0.05 eV per atom and volumes by 1.5% on average. Its competing phases and elements may have used any of our builds. Put on one zero, their energies agreed within 0.13 meV per atom in nine of ten, but about one magnetic run in fifty ended in another state."}, "notes": ["A learned potential took the relaxation's first steps, and DFT finished it. No distortion of lower symmetry was looked for, except any that an order of spins or orbitals brings, so the crystal may be unstable against one.", "The hull is built from a list of measured and predicted phases of these elements, in the same method. Most of those were relaxed by a learned potential and then loosely by DFT, which in a few left the potential's cell as it was.", "In our tests the cohesive energies of 22 transition metals missed by 0.4 eV per atom on average, and a compound carries its elements' errors in proportion.", "The states at the Fermi level are averaged over about 0.1 eV.", "A label such as Ti1 counts that element's sites, in the structure's order.", "The formation energy is relative to ω-Zr (lower in r²SCAN than its usual form), ω-Ti (lower in r²SCAN than its usual form) and hcp Zn.", "Our list of phases has no other structure of this formula, so none was compared."], "caution": "Some of these results are doubtful; see the notes after them.", "structure": {"cell": {"a": 4.492, "c": 6.373}, "sites": [["Zr", "1a", 0, 0, 0], ["Ti", "1b", 0, 0, 0.5], ["Ti", "1c", 0.5, 0.5, 0], ["Ti", "1d", 0.5, 0.5, 0.5], ["Zn", "4i", 0, 0.5, 0.2649]], "relaxed_in": "r²SCAN", "before_relaxation": {"source": "a calculated one from the Alexandria database", "space_group": "P4/mmm", "cell": {"a": 4.514, "c": 6.419}, "sites": [["Zr", "1a", 0, 0, 0], ["Ti", "1b", 0, 0, 0.5], ["Ti", "1c", 0.5, 0.5, 0], ["Ti", "1d", 0.5, 0.5, 0.5], ["Zn", "4i", 0, 0.5, 0.2639]]}}, "values": {"formation_energy_eV_per_atom": -0.24, "energy_above_hull_meV_per_atom": 38, "cohesive_energy_eV_per_atom": 3.44, "band_gap_eV": 0.0, "states_at_fermi_level_per_eV_per_atom": 0.22, "unenhanced_sommerfeld_coefficient_mJ_per_K2_per_mol_of_atoms": 0.51, "density_g_per_cm3": 6.41, "volume_Å3_per_atom": 16.07, "magnetic_order": "antiferromagnetic", "kind_of_order_is_decided_in_this_method": true, "net_moment_μB_per_formula_unit": 0.0, "dimensions_of_bonding": 3, "is_polar": false, "nearest_neighbours_Å": {"Ti–Zn": 2.7, "Zr–Zn": 2.81}, "neighbours": {"Zr": "8 Zn at 2.81 Å and 6 Ti (4 at 3.18 and 2 at 3.19 Å)", "Ti1": "8 Zn at 2.70 Å, 4 Ti at 3.18 Å and 2 Zr at 3.19 Å", "Ti2": "8 Zn at 2.81 Å, 4 Zr at 3.18 Å and 2 Ti at 3.19 Å", "Ti3": "8 Zn at 2.70 Å and 6 Ti (4 at 3.18 and 2 at 3.19 Å)", "Zn": "6 Ti (4 at 2.70 and 2 at 2.81 Å), 2 Zr at 2.81 Å and 5 Zn (1 at 3.00 and 4 at 3.18 Å)"}, "lowest_mixture_of_other_formulas": [{"formula": "TiZn", "space_group": "P4/mmm", "share_of_atoms": 0.75, "formation_energy_eV_per_atom": -0.263, "structure_is_by_analogy": true}, {"formula": "ZrZn", "space_group": "Pm-3m", "share_of_atoms": 0.25, "formation_energy_eV_per_atom": -0.322, "structure_is_from": "the Materials Project"}], "energy_above_that_mixture_meV_per_atom": 38}, "notes_on_the_results": {"notes": ["DFT often gives a metal weak moments that the real one lacks, so this one's may not be real.", "It has no gap, as the valence and conduction bands overlap, by at least 0.50 eV."]}, "run_times": {"relaxation_and_ground_state": ["The learned potential PET-MAD, first guess at the structure, which DFT may not use (8 atoms): 14 s on 4 vCPUs (AMD EPYC).", "r²SCAN single point, 8 runs: from 8 s (8 atoms, 256 k-points, light settings) to 42 s (16 atoms, 128 k-points, spin-polarised, light settings) on 4 vCPUs (AMD EPYC), summing to 2.6 min.", "r²SCAN single point, 4 runs (16 atoms, spin-polarised): from 11 s to 21 s (both of those: 128 k-points, light settings) on 16 vCPUs (AMD EPYC), summing to 71 s.", "r²SCAN relaxation, 2 runs (spin-polarised): 12 s (8 atoms, 294 k-points, 4 steps) and 40 s (16 atoms, 320 k-points, 5 steps) on 16 vCPUs (AMD EPYC).", "r²SCAN single point with band energies, 4 runs (16 atoms, 320 k-points, spin-polarised): from 20 s (bands at 24 k-points) to 32 s (bands at 100 k-points) on 16 vCPUs (AMD EPYC), summing to 1.7 min.", "Together these used 71 vCPU-minutes."]}}